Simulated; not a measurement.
{"formula": "RaScF5", "space_group": "Cmcm", "property": "refractive index and optical absorption", "method": {"name": "r²SCAN by independent particles, moved to HSE06's gap, without excitons, local fields, phonons or spin–orbit coupling", "program": "dft", "known_error": "In our tests on 54 crystals with direct gaps over 1.2 eV, it missed the refractive index measured below the gap by 3% on average, while Abbe numbers were about a quarter too high, and absorption near the edge was often only half the measured."}, "notes": ["The onsets rest on HSE06's gap, which is too narrow in such halides, and leave out excitons, which lower a real edge and so take back part of that error. In our tests on five, that gap lay from 1.5 eV under the measured edge of absorption to 0.3 above it.", "The remaining notes are on the crystal's structure and ground state.", "Nearly all the compounds of Ra from which the hull is built are copies of like elements' compounds, so a missing competing phase is likelier than usual.", "The gap of a halide in r²SCAN is typically 25 to 35% too narrow, by our tests."], "caution": "Some of these results are doubtful; see the notes after them.", "values": {"refractive_index_at_long_wavelengths": 1.59, "electronic_permittivity": 2.52, "refractive_index_at_589_nm": 1.6, "refractive_index_at_589_nm_by_polarisation": {"along a": 1.58, "along b": 1.6, "along c": 1.62}, "birefringence_at_long_wavelengths": 0.035, "birefringence_at_589_nm": 0.036, "abbe_number": 84, "onset_of_direct_absorption_at_1_per_μm_eV": 7.95, "onset_above_band_gap_eV": 0.27, "onset_of_direct_absorption_at_10_per_μm_eV": 8.32, "direct_absorption_at_589_nm_per_μm": 0, "efficiency_of_an_ideal_solar_cell_0.5_μm_thick_by_direct_absorption_percent": 0.0}, "structure": {"cell": {"a": 4.907, "b": 14.764, "c": 5.527}, "sites": [["Ra", "4c", 0, 0.1557, 0.25], ["Sc", "4c", 0, 0.4272, 0.25], ["F", "4c", 0, 0.8669, 0.25], ["F", "8e", 0.2621, 0, 0], ["F", "8f", 0, 0.328, 0.0055]], "relaxed_in": "r²SCAN", "starting_structure": "a guess, made by putting other elements into another crystal's structure, with its cell estimated from like compounds, by learned potentials and a fit to DFT's volumes"}, "ground_state": {"method": "r²SCAN", "program": "dft", "energy_above_hull_meV_per_atom": 7, "magnetic_order": "none"}, "notes_on_the_results": {"notes": ["Every transition is moved up by 1.70 eV, which makes the least direct gap 7.69 eV, as in HSE06. That is also its band gap, to within 0.02 eV.", "The transition across r²SCAN's least direct gap, at Γ, is forbidden or nearly so: its Kane energy 2|p|²/m is under 0.01 eV. The first transition at that point whose mean Kane energy is 1 eV or more lies 0.72 eV higher.", "The polarisations' onsets lie close together: their spread, from where one reaches 1 per μm to where all do, is 0.07 eV.", "Up to 15 eV, the mean ε₂, smoothed by 0.1 eV, has peaks of 1.3 at 8.6 eV, 2.2 at 10.1 eV, 3.6 at 12.3 eV and 2.6 at 13.4 eV.", "Spin–orbit coupling, which is left out, narrows the least direct gap by 0.09 eV, and may move the onsets by as much.", "The remaining notes are on the crystal's structure and ground state.", "The crystal's relaxation began in space group C2/c with 14 atoms in the primitive cell, and ended within 0.03 Å of the higher symmetry of space group Cmcm."]}, "run_times": {"this_property": ["HSE06 single point with band energies (14 atoms, 36 k-points, bands at 3 k-points): 18 s on 16 vCPUs (Intel Xeon).", "r²SCAN single point with independent-particle optics, 2 runs (14 atoms, 80 k-points): 18 s (1 k-point for the optics, 50 empty bands) and 12 min (66 empty bands, k·p interpolation between the k-points) on 4 vCPUs.", "Together these used 55 vCPU-minutes."]}}